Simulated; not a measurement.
{"formula": "Sc6RhAg5", "space_group": "Cmmm", "property": "plasma frequency and Fermi velocity", "method": {"name": "r²SCAN", "program": "The DFT code and BoltzTraP2 26.3.1", "known_error": "In our tests on 28 metals, its plasma frequencies missed the measured ones by 13% in the median and were mostly too high, most of all in the magnets Fe and FeSn, at 1.7 and 2.6 times the measured."}, "notes": ["BoltzTraP2 interpolated the bands from 7322 irreducible k-points. The sums over the Fermi surface are at 300 K, without spin–orbit coupling. The plasma frequency is Drude's, unscreened. All electrons are taken to have one mean free path λ, which isn't calculated. Correlations that make electrons heavier are left out."], "values": {"plasma_frequency_eV": 4.34, "rms_fermi_velocity_1e5_m_per_s": 4.51, "resistivity_times_mean_free_path_1e-16_ohm_m2": 12.6, "lowest_plasma_frequency_eV": 3.78, "highest_plasma_frequency_eV": 4.95, "resistivity_times_mean_free_path_along_best_axis_1e-16_ohm_m2": 10.2, "resistivity_times_mean_free_path_along_worst_axis_1e-16_ohm_m2": 15.7}, "structure": {"cell": {"a": 4.784, "b": 14.335, "c": 6.765}, "sites": [["Sc", "4k", 0, 0, 0.2373], ["Sc", "8n", 0, 0.3402, 0.2438], ["Rh", "2b", 0.5, 0, 0], ["Ag", "2c", 0.5, 0, 0.5], ["Ag", "4i", 0, 0.1718, 0], ["Ag", "4j", 0, 0.1688, 0.5]], "relaxed_in": "r²SCAN", "starting_structure": "a calculated one from the Alexandria database"}, "ground_state": {"method": "r²SCAN", "program": "dft", "energy_above_hull_meV_per_atom": 12, "magnetic_order": "none"}, "notes_on_the_results": {"notes": ["The plasma frequency is 4.95 eV along c, 4.20 along a and 3.78 along b, with a root mean square of 4.34. On their own k-mesh, these sums have 0.69 states per eV and atom at the Fermi level.", "The resistivity times λ is 10.2 × 10⁻¹⁶ Ω m² along c, 13.0 along a and 15.7 along b, with a harmonic mean of 12.6."]}, "run_times": {"this_property": ["r²SCAN single point with band energies, 21 runs (12 atoms, 192 k-points): from 14 s (bands at 320 k-points) to 3.2 min (bands at 915 k-points) on 16 vCPUs, summing to 13 min.", "BoltzTraP2, band interpolation and Boltzmann transport, 5 runs (12 atoms, 10 bands): from 9 s (70 irreducible k-points) to 70 s (2,620 irreducible k-points) on 4 vCPUs (AMD EPYC), summing to 1.9 min.", "BoltzTraP2, band interpolation and Boltzmann transport (12 atoms, 10 bands, 7,322 irreducible k-points): 3.8 min on 32 vCPUs (AMD EPYC).", "Together these used 5.7 vCPU-hours."]}}